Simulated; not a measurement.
{"material": "amorphous SiO₂/largely crystalline HfO₂ with an oxide layer of 75% Ho and 25% U", "family": "dipole layers between amorphous silica and largely crystalline hafnia", "design": {"dopant": "U", "codopant": "Ho", "share": 75}, "added_cations_1e14_per_cm2": {"Ho": 5.44, "U": 1.81}, "method": "Learned potentials made this structure. NEP89 quenched the two films, and PET-MAD relaxed them, and then, with every mass set to 25 u, melted the middle of the stack at 5000 K, held it at 3200 K for 4.5 ps, cooled it to 1400 K in 9 ps and then to 100 K, and relaxed it. r²SCAN in our DFT code at 500 eV (PAW, Γ point, dipole correction) then relaxed it for up to 12 steps, towards 0.12 eV/Å. Atoms tagged 0 stayed where the potentials put them, and those tagged 2 moved as one body. The undoped stacks' and crystalline oxides' values were calculated beforehand in our DFT code, with the same PAW files. A threshold shift is the vacuum step of a blank, which is the same stack with a layer of HfO₂, less this stack's. The learned potential is poor for open 4f shells, so it melted Y in place of Ho, and only the DFT relaxation tells the two apart. There Ho is trivalent, with its 4f electrons held in the core, so their levels are left out of the gap.", "check_against_measurements": "This method missed its check: for six elements, differences between mean shifts were 0.32 V off, where 0.25 was allowed and predicting no change gives 0.44. That supports a large change's direction, and not its size. The other quantities are unchecked. No measured shift was compared for Ho. No measured shift was compared for U.", "limits": "There is no silicon channel, gate metal or fixed charge, and the layer was put at the interface by hand. The potentials have no explicit long-range electrostatics. PET-MAD's energies favour large dipoles more than r²SCAN's do, so it probably exaggerates differences between layers. The slab's free faces can set its gap. The melt's height is fixed by an assumed volume for each oxide, which the added thickness mostly repeats.", "note": "This is one small glass. Its step scatters from glass to glass by 0.6 to 1.2 V, depending on the layer, so only the mean of many is a prediction. A state's shares are as our DFT code divides it among the atoms, and another division would give other shares.", "caution": "Some of these results are doubtful; see the notes after them.", "zero_of_the_shifts": "The blank only adds HfO₂ to HfO₂, which should shift nothing, yet its vacuum step lies 0.26 ± 0.05 V from that of the stack with no layer, for an unknown cause. So the zero of these shifts is unsure by about that much, and those from the blank were mostly more negative than the measured ones. This layer's mean shift is negative from the blank and positive from the stack with no layer, so the calculation doesn't show which way it moves a threshold.", "threshold_shift_of_all_cells_V": {"mean": -0.225, "standard_error": 0.073, "cells": 126, "mean_from_the_stack_with_no_layer": 0.042}, "r2SCAN": {"vacuum_step_hafnia_less_silica_eV": -0.419, "slab_gap_eV": 1.885, "highest_filled_state_shares": {"O": 0.95, "Si": 0.0, "Hf": 0.05, "Ho": 0.0, "U": 0.0}, "lowest_empty_state_shares": {"O": 0.15, "Si": 0.0, "Hf": 0.01, "Ho": 0.01, "U": 0.83}, "threshold_shift_V": -1.508, "largest_force_left_eV_per_angstrom": 0.26, "dopants": {"Ho": {"effective_coordination_number": 5.26, "oxygen_bond_angstrom": 2.228, "share_of_its_oxygens_on_Si": 0.28, "share_of_its_oxygens_on_Hf": 0.48}, "U": {"effective_coordination_number": 5.56, "oxygen_bond_angstrom": 2.075, "share_of_its_oxygens_on_Si": 0.0, "share_of_its_oxygens_on_Hf": 0.5}}, "Si_O_Si_bridges": 44, "oxygens_on_one_Si": 8, "O_O_bonds": 0}, "structure_from_the_learned_potentials": {"cell_angstrom": [10.5, 10.5, 30.0], "elements": "O O O O Si O O Si Si Si O O Si O O O O Si Si O O O O O Si Si O Si O O O O O Si Si Si O Si Si Si Si O O O O O O Si O O O O O O O O O O Si Si Si O O Si O O Si O O O Si O O O O O Hf O O Hf O O O O Hf O O O O O O O Hf O Hf O Hf O O Hf O O Hf Hf Hf Hf O Hf Hf O O Hf O O Hf O O O O O O Hf Hf O Hf O O O O O Hf Hf Hf O O Hf O Hf O O Hf O O O Ho O Ho Ho O O O O O O O O O U Ho U Ho O O O O O Ho", "tags": "10110100000110001001000101100101011111111000110110010101111011101001000121111222212212211111221112221112111221121212212121112112121222221221122211111111111111111111111", "positions_angstrom": [[2.321, 7.016, 10.518], [8.428, 9.501, 7.629], [1.209, 2.33, 9.853], [1.644, 6.064, 12.874], [6.46, 1.243, 6.152], [8.844, 4.15, 17.078], [7.334, 5.438, 5.87], [0.918, 10.482, 6.667], [5.293, 10.36, 8.397], [8.407, 6.592, 6.328], [3.147, 2.494, 6.236], [9.138, 6.998, 16.396], [7.273, 8.143, 11.496], [2.041, 4.934, 6.206], [6.105, 4.55, 8.119], [6.341, 0.931, 7.745], [5.088, 10.364, 9.978], [0.314, 2.493, 8.479], [7.405, 8.448, 8.324], [1.858, 9.834, 10.256], [0.814, 1.424, 7.389], [8.409, 8.034, 5.497], [5.873, 8.886, 7.936], [4.725, 5.292, 10.298], [0.693, 5.272, 7.074], [5.239, 10.407, 11.582], [5.604, 1.402, 12.105], [3.574, 0.929, 6.281], [9.287, 2.164, 8.872], [5.354, 2.777, 9.911], [3.861, 0.274, 7.756], [3.78, 10.14, 12.201], [2.281, 0.068, 5.769], [0.513, 9.416, 9.433], [2.52, 7.193, 12.116], [0.58, 5.028, 12.212], [7.367, 3.402, 11.701], [0.919, 6.621, 9.806], [9.006, 1.25, 10.169], [2.432, 5.553, 16.074], [2.238, 10.015, 11.809], [7.872, 6.982, 7.82], [10.147, 10.115, 5.718], [5.003, 0.852, 5.483], [6.24, 9.27, 12.095], [0.001, 7.943, 9.827], [0.218, 3.897, 7.738], [6.45, 2.317, 11.036], [1.535, 0.924, 12.264], [9.927, 5.966, 6.302], [1.153, 6.205, 8.301], [6.555, 6.681, 11.635], [7.592, 0.254, 5.492], [4.098, 7.009, 12.386], [3.555, 4.084, 8.246], [7.439, 1.137, 10.396], [5.198, 4.673, 12.84], [2.945, 2.716, 14.632], [0.848, 2.18, 11.445], [6.264, 4.364, 6.488], [5.171, 5.844, 11.778], [9.825, 10.384, 9.931], [0.266, 5.425, 10.662], [4.898, 4.13, 9.16], [9.723, 1.943, 11.503], [6.743, 2.852, 6.038], [3.355, 4.049, 6.621], [1.236, 3.542, 12.19], [0.94, 9.397, 7.871], [4.732, 4.597, 5.932], [8.635, 9.6, 6.02], [7.518, 8.482, 9.927], [4.505, 9.503, 22.702], [8.477, 9.234, 18.757], [3.596, 6.234, 18.972], [10.427, 2.3, 14.318], [0.318, 4.257, 17.565], [7.274, 0.757, 24.462], [1.976, 9.501, 22.496], [0.734, 2.503, 24.084], [7.274, 7.759, 24.473], [8.425, 0.66, 20.914], [7.274, 4.252, 24.468], [4.83, 4.257, 24.51], [7.48, 2.398, 16.734], [4.83, 7.751, 24.513], [4.509, 2.505, 22.697], [8.532, 7.729, 20.874], [5.608, 10.016, 19.36], [8.218, 6.243, 18.753], [2.902, 4.319, 20.777], [3.232, 7.86, 20.818], [5.979, 2.504, 24.091], [9.752, 9.503, 22.705], [4.454, 4.375, 18.432], [7.86, 5.096, 14.839], [4.395, 0.591, 18.054], [4.832, 0.756, 24.513], [7.225, 6.012, 22.513], [5.977, 9.503, 24.094], [6.835, 7.316, 15.115], [8.536, 4.252, 20.87], [9.31, 2.442, 20.302], [0.729, 6.004, 24.087], [2.17, 2.432, 20.32], [1.679, 9.636, 20.383], [0.576, 2.309, 17.122], [3.391, 7.754, 22.982], [5.973, 6.004, 24.094], [0.61, 6.008, 18.795], [0.586, 0.93, 20.089], [8.638, 7.755, 22.995], [0.908, 5.075, 15.76], [7.224, 9.505, 22.509], [7.189, 5.863, 20.435], [4.508, 6.006, 22.694], [10.086, 4.257, 24.515], [2.624, 4.521, 17.368], [2.027, 7.757, 24.46], [3.67, 2.453, 18.881], [9.754, 6.007, 22.701], [2.059, 6.205, 20.32], [7.302, 9.467, 20.33], [3.058, 0.7, 20.906], [3.394, 4.255, 22.979], [5.882, 4.278, 16.92], [8.502, 2.048, 18.618], [1.98, 2.506, 22.496], [3.009, 9.526, 18.891], [2.027, 4.251, 24.453], [4.612, 8.045, 18.983], [3.396, 0.754, 22.979], [8.642, 4.256, 22.994], [10.087, 0.755, 24.513], [9.756, 2.507, 22.701], [0.732, 9.501, 24.086], [0.538, 9.103, 18.448], [8.644, 0.755, 22.991], [2.027, 0.752, 24.45], [8.439, 0.855, 16.221], [9.771, 7.625, 19.168], [1.978, 6.01, 22.5], [10.085, 7.752, 24.517], [7.229, 2.51, 22.507], [2.059, 9.153, 16.9], [0.571, 10.356, 15.796], [8.87, 6.929, 14.078], [4.793, 7.518, 15.582], [6.093, 7.643, 20.26], [0.496, 3.43, 19.59], [6.922, 2.671, 14.804], [0.684, 7.804, 20.635], [5.795, 4.666, 19.829], [2.487, 7.182, 16.26], [1.868, 8.629, 12.608], [2.918, 0.743, 16.543], [9.728, 5.131, 13.04], [7.522, 5.897, 16.696], [4.972, 3.636, 14.63], [1.475, 1.615, 15.261], [8.519, 3.305, 13.507], [4.442, 9.143, 17.003], [5.747, 1.603, 17.213], [5.674, 6.876, 17.52], [3.824, 5.441, 15.225], [8.591, 8.146, 12.385], [9.753, 0.367, 17.737]]}, "structure_after_r2SCAN": {"cell_angstrom": [10.5, 10.5, 30.0], "elements": "O O O O Si O O Si Si Si O O Si O O O O Si Si O O O O O Si Si O Si O O O O O Si Si Si O Si Si Si Si O O O O O O Si O O O O O O O O O O Si Si Si O O Si O O Si O O O Si O O O O O Hf O O Hf O O O O Hf O O O O O O O Hf O Hf O Hf O O Hf O O Hf Hf Hf Hf O Hf Hf O O Hf O O Hf O O O O O O Hf Hf O Hf O O O O O Hf Hf Hf O O Hf O Hf O O Hf O O O Ho O Ho Ho O O O O O O O O O U Ho U Ho O O O O O Ho", "tags": "10110100000110001001000101100101011111111000110110010101111011101001000121111222212212211111221112221112111221121212212121112112121222221221122211111111111111111111111", "positions_angstrom": [[2.293, 6.943, 10.55], [8.428, 9.501, 7.629], [1.192, 2.327, 9.865], [1.496, 6.017, 12.878], [6.46, 1.243, 6.152], [8.522, 3.441, 16.677], [7.334, 5.438, 5.87], [0.918, 10.482, 6.667], [5.293, 10.36, 8.397], [8.407, 6.592, 6.328], [3.147, 2.494, 6.236], [8.88, 6.392, 16.312], [7.232, 8.106, 11.508], [2.041, 4.934, 6.206], [6.105, 4.55, 8.119], [6.341, 0.931, 7.745], [5.066, 10.356, 9.968], [0.314, 2.493, 8.479], [7.405, 8.448, 8.324], [1.86, 9.746, 10.219], [0.814, 1.424, 7.389], [8.409, 8.034, 5.497], [5.873, 8.886, 7.936], [4.708, 5.257, 10.33], [0.693, 5.272, 7.074], [5.208, 10.383, 11.568], [5.518, 1.41, 12.058], [3.574, 0.929, 6.281], [9.287, 2.164, 8.872], [5.348, 2.757, 9.87], [3.861, 0.274, 7.756], [3.754, 10.084, 12.171], [2.281, 0.068, 5.769], [0.493, 9.371, 9.42], [2.426, 7.114, 12.15], [0.432, 4.977, 12.216], [7.349, 3.355, 11.674], [0.89, 6.575, 9.816], [8.979, 1.21, 10.131], [2.03, 4.792, 15.78], [2.222, 9.945, 11.765], [7.872, 6.982, 7.82], [10.147, 10.115, 5.718], [5.003, 0.852, 5.483], [6.232, 9.276, 12.073], [-0.024, 7.903, 9.828], [0.218, 3.897, 7.738], [6.435, 2.287, 10.992], [1.488, 0.84, 12.19], [9.927, 5.966, 6.302], [1.153, 6.205, 8.301], [6.451, 6.668, 11.733], [7.592, 0.254, 5.492], [3.984, 6.86, 12.524], [3.555, 4.084, 8.246], [7.41, 1.09, 10.366], [5.11, 4.572, 12.883], [2.852, 1.981, 14.45], [0.796, 2.132, 11.446], [6.264, 4.364, 6.488], [5.11, 5.755, 11.838], [9.808, 10.351, 9.894], [0.214, 5.369, 10.642], [4.898, 4.13, 9.16], [9.676, 1.883, 11.473], [6.743, 2.852, 6.038], [3.355, 4.049, 6.621], [1.112, 3.491, 12.233], [0.94, 9.397, 7.871], [4.732, 4.597, 5.932], [8.635, 9.6, 6.02], [7.488, 8.422, 9.933], [4.033, 8.819, 22.372], [8.114, 8.58, 18.441], [3.088, 5.629, 18.629], [10.26, 1.775, 14.148], [-0.031, 3.525, 17.302], [6.802, 0.073, 24.131], [1.504, 8.817, 22.165], [0.262, 1.82, 23.754], [6.802, 7.075, 24.143], [7.979, -0.018, 20.571], [6.802, 3.568, 24.137], [4.358, 3.573, 24.18], [7.134, 1.589, 16.392], [4.358, 7.067, 24.182], [4.037, 1.822, 22.366], [8.092, 7.019, 20.522], [5.227, 9.347, 19.025], [7.779, 5.504, 18.452], [2.446, 3.651, 20.477], [2.781, 7.213, 20.484], [5.507, 1.82, 23.76], [9.28, 8.819, 22.374], [4.134, 3.927, 17.918], [7.556, 4.715, 14.546], [4.02, 0.006, 17.811], [4.36, 0.072, 24.182], [6.753, 5.328, 22.182], [5.505, 8.819, 23.763], [6.531, 6.824, 15.17], [8.072, 3.548, 20.528], [8.894, 1.736, 19.981], [0.257, 5.32, 23.756], [1.805, 1.784, 19.956], [1.255, 8.962, 20.041], [0.321, 1.562, 16.896], [2.919, 7.07, 22.651], [5.501, 5.321, 23.763], [0.154, 5.275, 18.503], [0.156, 0.228, 19.728], [8.166, 7.071, 22.665], [0.568, 4.21, 15.399], [6.752, 8.821, 22.178], [6.724, 5.157, 20.139], [4.036, 5.322, 22.363], [9.614, 3.574, 24.184], [2.154, 3.852, 17.162], [1.555, 7.073, 24.129], [3.338, 1.816, 18.52], [9.282, 5.323, 22.37], [1.597, 5.522, 20.002], [6.904, 8.77, 19.995], [2.631, 0.034, 20.56], [2.922, 3.571, 22.648], [5.651, 3.489, 16.497], [8.162, 1.374, 18.248], [1.508, 1.822, 22.165], [2.617, 8.919, 18.552], [1.555, 3.567, 24.122], [4.146, 7.387, 18.699], [2.924, 0.07, 22.648], [8.17, 3.572, 22.663], [9.615, 0.071, 24.183], [9.284, 1.824, 22.37], [0.26, 8.817, 23.755], [0.182, 8.378, 18.073], [8.172, 0.071, 22.66], [1.555, 0.068, 24.119], [8.097, 0.039, 15.913], [9.355, 6.937, 18.777], [1.506, 5.326, 22.17], [9.613, 7.068, 24.187], [6.757, 1.826, 22.176], [1.729, 8.412, 16.569], [0.306, 9.716, 15.493], [8.476, 6.703, 14.057], [4.403, 6.688, 15.301], [5.678, 6.946, 19.881], [0.087, 2.736, 19.29], [6.863, 2.144, 14.466], [0.239, 7.134, 20.276], [5.322, 4.01, 19.448], [2.047, 6.426, 15.823], [1.842, 8.585, 12.604], [2.647, -0.031, 16.236], [9.552, 5.044, 12.99], [7.212, 5.189, 16.466], [4.852, 2.991, 14.278], [1.274, 0.984, 15.05], [8.525, 3.051, 13.461], [4.023, 8.224, 16.723], [5.363, 0.792, 16.725], [5.13, 5.855, 17.244], [3.518, 4.587, 15.138], [8.522, 8.05, 12.421], [9.453, -0.337, 17.422]]}, "notes_on_the_results": {"known_limit": "Where our DFT code holds a lanthanide's 4f shell in the core, it uses pslibrary's PAW files with an added f projector. That projector was set by agreement with VASP, so a repeat in VASP isn't wholly independent. "}, "run_times": ["melt and quench of 2 cells with the learned potential PET-MAD, 64 runs (167 atoms): 2,405 to 5,706 s each on 4 vCPUs (AMD EPYC, Intel Xeon).", "r²SCAN relaxation in our DFT code, 128 runs (167 atoms): 357 to 2,439 s each on 16 vCPUs (AMD EPYC, Intel Xeon).", "HSE06 single point in our DFT code, 4 runs (167 atoms): 671 to 1,507 s each on 16 vCPUs (AMD EPYC, Intel Xeon)."]}